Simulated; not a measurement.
{"material": "amorphous Al₀.₆Ti₀.₄O₁.₇ on 4H-SiC", "family": "amorphous insulators on GaN and silicon carbide", "design": {"channel": "4H-SiC", "host": "Al", "guest": "Ti", "share": 0.4, "nitrogen": 0}, "what": "one periodic stack of amorphous Al₀.₆Ti₀.₄O₁.₇ and 4H-SiC(0001), with two interfaces", "formula": "Al24Ti16C120H24O80Si120", "method": "Quenched from the melt with the learned potential PET-MAD, and partly relaxed in r²SCAN with the channel's inner planes held. The barriers use this stack's line-up, HSE06 edges for the channel, and dielectric-dependent PBE0 edges for the vibrating glass. The channel is two mirrored halves, whose backs are capped with hydrogen and face each other across a gap.", "check_against_measurements": {"summary": "Barriers for holes were compared with 18 photoemission values from three groups, mostly of simple oxides on GaN. A change of insulator within one group's values was 0.63 eV off, against 1.03 eV for predicting no change, but among the metal oxides alone it was hardly better than predicting no change. Barriers for electrons failed the same check (1.6 eV off, no better than no change), and oxynitrides, the interface's own dipole and the other properties are unchecked.", "properties": {"barrier for holes": {"bar": "missed, with an error in a change of 0.63 eV, where 0.5 was allowed and predicting no change gives 1.03", "least_change_taken_as_resolved": "0.65 eV"}}, "failed": {"barrier for electrons": "an error in a change of 1.63 eV, against a bar of 0.50 and 1.60 for predicting no change"}}, "known_limit": "Against 12 measured cases on GaN and SiC, ten of this method's conduction edges were within about 0.8 eV, as often high as low. MgO's was about 3 eV too low, and that of an oxide of Al and Ti 1.5 eV too high. So a change in the barrier for electrons between insulators was no better than predicting none.", "caveats": ["By our own rule, a cell is partly crystallised if its cations' strongest Bragg peak is over half a perfect crystal's. Glassy ones have 0.15 to 0.4 of it, and some lie between.", "The hybrid's gaps of these glasses can miss those of real films by about 2 eV either way. Silica's is 9.9 eV against a measured 8.9 (Afanas'ev and Stesmans, 2000), and MgO's barriers on GaN are 2.3 eV for holes and 0.1 for electrons, against a measured 1.2 and 2.8 (Supardan and colleagues, 2019)."], "why_null": "On GaN, this method put the conduction edge about 3 eV too low for MgO, and 1.5 eV too high for an oxide of Al and Ti, so it gives no barrier for electrons for insulators like those.", "against_photoemission": "This very pair wasn't compared. In the check's Al₂O₃ on 4H-SiC, the insulator's conduction edge over the channel's valence edge is 0.82 eV below one group's measured value, and the barrier for holes is 0.71 eV above one group's measured value. This design may miss by another amount.", "quench_ps": 13.8, "partly_crystallised": false, "strongest_bragg_peak_of_the_cations": 0.211, "barriers_ev": {"electrons": null, "holes": 2.945}, "r2scan_gap_at_one_k_point_ev": 1.304, "largest_force_left_ev_angstrom": 0.101, "structure_from_learned_potential": {"lattice_angstrom": [[9.228, 5.328, 0.0], [-9.228, 5.328, 0.0], [0.0, 0.0, 44.949]], "sites_fractional": [["Si", 0.0001, 0.5003, 0.6101], ["Si", 0.1606, 0.8325, 0.6111], ["Si", 0.0005, 0.0033, 0.6091], ["Si", 0.1675, 0.3369, 0.6093], ["Si", 0.3349, 0.671, 0.6102], ["Si", 0.3328, 0.1705, 0.61], ["Si", 0.5045, 0.5051, 0.61], ["Si", 0.6669, 0.8366, 0.6094], ["Si", 0.5042, 0.0013, 0.6117], ["Si", 0.6636, 0.3333, 0.61], ["Si", 0.8317, 0.6708, 0.6087], ["Si", 0.8354, 0.1698, 0.6092], ["C", 0.1664, 0.6693, 0.5964], ["C", 0.3335, 0.0008, 0.5985], ["C", 0.1667, 0.1696, 0.5957], ["C", 0.3345, 0.5028, 0.5964], ["C", 0.5008, 0.8358, 0.5957], ["C", 0.4987, 0.335, 0.5957], ["C", 0.6673, 0.6712, 0.5948], ["C", 0.834, 0.0017, 0.5954], ["C", 0.6668, 0.1687, 0.5959], ["C", 0.8324, 0.5019, 0.5968], ["C", 0.9993, 0.8362, 0.5952], ["C", 0.0014, 0.3352, 0.5953], ["Si", 0.1666, 0.6674, 0.5542], ["Si", 0.3336, 0.9999, 0.5548], ["Si", 0.1666, 0.1673, 0.5536], ["Si", 0.3335, 0.5005, 0.5541], ["Si", 0.5001, 0.8338, 0.5539], ["Si", 0.4996, 0.3334, 0.5538], ["Si", 0.6666, 0.6677, 0.5534], ["Si", 0.8332, 0.9999, 0.5536], ["Si", 0.6663, 0.1667, 0.554], ["Si", 0.8331, 0.5002, 0.5541], ["Si", 0.9998, 0.8337, 0.5535], ["Si", 0.0002, 0.3336, 0.5536], ["C", 0.1667, 0.5, 0.5398], ["C", 0.3333, 0.8333, 0.5398], ["C", 0.1667, 1.0, 0.5398], ["C", 0.3333, 0.3333, 0.5398], ["C", 0.5, 0.6667, 0.5398], ["C", 0.5, 0.1667, 0.5398], ["C", 0.6667, 0.5, 0.5398], ["C", 0.8333, 0.8333, 0.5398], ["C", 0.6667, 1.0, 0.5398], ["C", 0.8333, 0.3333, 0.5398], ["C", 0.0, 0.6667, 0.5398], ["C", 0.0, 0.1667, 0.5398], ["Si", 0.1667, 0.5, 0.4976], ["Si", 0.3333, 0.8333, 0.4976], ["Si", 0.1667, 1.0, 0.4976], ["Si", 0.3333, 0.3333, 0.4976], ["Si", 0.5, 0.6667, 0.4976], ["Si", 0.5, 0.1667, 0.4976], ["Si", 0.6667, 0.5, 0.4976], ["Si", 0.8333, 0.8333, 0.4976], ["Si", 0.6667, 1.0, 0.4976], ["Si", 0.8333, 0.3333, 0.4976], ["Si", 0.0, 0.6667, 0.4976], ["Si", 0.0, 0.1667, 0.4976], ["C", 0.1667, 0.6667, 0.4836], ["C", 0.3333, 0.0, 0.4836], ["C", 0.1667, 0.1667, 0.4836], ["C", 0.3333, 0.5, 0.4836], ["C", 0.5, 0.8333, 0.4836], ["C", 0.5, 0.3333, 0.4836], ["C", 0.6667, 0.6667, 0.4836], ["C", 0.8333, 0.0, 0.4836], ["C", 0.6667, 0.1667, 0.4836], ["C", 0.8333, 0.5, 0.4836], ["C", 0.0, 0.8333, 0.4836], ["C", 0.0, 0.3333, 0.4836], ["Si", 0.1667, 0.6667, 0.4416], ["Si", 0.3333, 0.0, 0.4416], ["Si", 0.1667, 0.1667, 0.4416], ["Si", 0.3333, 0.5, 0.4416], ["Si", 0.5, 0.8333, 0.4416], ["Si", 0.5, 0.3333, 0.4416], ["Si", 0.6667, 0.6667, 0.4416], ["Si", 0.8333, 0.0, 0.4416], ["Si", 0.6667, 0.1667, 0.4416], ["Si", 0.8333, 0.5, 0.4416], ["Si", 0.0, 0.8333, 0.4416], ["Si", 0.0, 0.3333, 0.4416], ["C", 1.0, 0.5, 0.4277], ["C", 0.1667, 0.8333, 0.4277], ["C", 0.0, 0.0, 0.4277], ["C", 0.1667, 0.3333, 0.4277], ["C", 0.3333, 0.6667, 0.4277], ["C", 0.3333, 0.1667, 0.4277], ["C", 0.5, 0.5, 0.4277], ["C", 0.6667, 0.8333, 0.4277], ["C", 0.5, 1.0, 0.4277], ["C", 0.6667, 0.3333, 0.4277], ["C", 0.8333, 0.6667, 0.4277], ["C", 0.8333, 0.1667, 0.4277], ["Si", 1.0, 0.5, 0.3856], ["Si", 0.1667, 0.8333, 0.3856], ["Si", 0.0, 0.0, 0.3856], ["Si", 0.1667, 0.3333, 0.3856], ["Si", 0.3333, 0.6667, 0.3856], ["Si", 0.3333, 0.1667, 0.3856], ["Si", 0.5, 0.5, 0.3856], ["Si", 0.6667, 0.8333, 0.3856], ["Si", 0.5, 1.0, 0.3856], ["Si", 0.6667, 0.3333, 0.3856], ["Si", 0.8333, 0.6667, 0.3856], ["Si", 0.8333, 0.1667, 0.3856], ["C", 0.1667, 0.6667, 0.3716], ["C", 0.3333, 0.0, 0.3716], ["C", 0.1667, 0.1667, 0.3716], ["C", 0.3333, 0.5, 0.3716], ["C", 0.5, 0.8333, 0.3716], ["C", 0.5, 0.3333, 0.3716], ["C", 0.6667, 0.6667, 0.3716], ["C", 0.8333, 0.0, 0.3716], ["C", 0.6667, 0.1667, 0.3716], ["C", 0.8333, 0.5, 0.3716], ["C", 0.0, 0.8333, 0.3716], ["C", 0.0, 0.3333, 0.3716], ["H", 0.1667, 0.6667, 0.3478], ["H", 0.3333, 0.0, 0.3478], ["H", 0.1667, 0.1667, 0.3478], ["H", 0.3333, 0.5, 0.3478], ["H", 0.5, 0.8333, 0.3478], ["H", 0.5, 0.3333, 0.3478], ["H", 0.6667, 0.6667, 0.3478], ["H", 0.8333, 0.0, 0.3478], ["H", 0.6667, 0.1667, 0.3478], ["H", 0.8333, 0.5, 0.3478], ["H", 0.0, 0.8333, 0.3478], ["H", 0.0, 0.3333, 0.3478], ["Si", 0.0026, 0.504, 0.0002], ["Si", 0.1648, 0.8374, 0.9994], ["Si", 0.9968, 0.0006, 0.9998], ["Si", 0.1665, 0.3345, 0.0001], ["Si", 0.3337, 0.6651, 0.0011], ["Si", 0.3293, 0.1649, 0.9995], ["Si", 0.4979, 0.4964, 0.9987], ["Si", 0.6638, 0.8301, 0.0007], ["Si", 0.4942, 0.9941, 0.9979], ["Si", 0.672, 0.3365, 0.9972], ["Si", 0.8301, 0.6662, 0.0009], ["Si", 0.8344, 0.1672, 1.0], ["C", 0.1683, 0.6704, 0.0138], ["C", 0.3328, 0.0012, 0.0137], ["C", 0.1644, 0.1673, 0.0142], ["C", 0.3336, 0.4985, 0.0141], ["C", 0.4992, 0.8326, 0.0142], ["C", 0.5004, 0.3314, 0.0122], ["C", 0.6629, 0.6629, 0.0142], ["C", 0.8307, 0.9984, 0.014], ["C", 0.664, 0.1652, 0.0117], ["C", 0.8346, 0.5016, 0.0141], ["C", 0.9964, 0.8335, 0.014], ["C", 0.0011, 0.336, 0.0141], ["Si", 0.1669, 0.6676, 0.0558], ["Si", 0.3336, 0.0005, 0.0556], ["Si", 0.1663, 0.1668, 0.0559], ["Si", 0.3336, 0.4995, 0.056], ["Si", 0.5, 0.8336, 0.056], ["Si", 0.5003, 0.3328, 0.0551], ["Si", 0.6657, 0.6656, 0.0561], ["Si", 0.8329, 0.9997, 0.0559], ["Si", 0.6656, 0.1664, 0.0548], ["Si", 0.8335, 0.5001, 0.0559], ["Si", 0.9994, 0.8334, 0.0559], ["Si", 0.0003, 0.3339, 0.056], ["C", 0.1667, 0.5, 0.0699], ["C", 0.3333, 0.8333, 0.0699], ["C", 0.1667, 1.0, 0.0699], ["C", 0.3333, 0.3333, 0.0699], ["C", 0.5, 0.6667, 0.0699], ["C", 0.5, 0.1667, 0.0699], ["C", 0.6667, 0.5, 0.0699], ["C", 0.8333, 0.8333, 0.0699], ["C", 0.6667, 1.0, 0.0699], ["C", 0.8333, 0.3333, 0.0699], ["C", 0.0, 0.6667, 0.0699], ["C", 0.0, 0.1667, 0.0699], ["Si", 0.1667, 0.5, 0.112], ["Si", 0.3333, 0.8333, 0.112], ["Si", 0.1667, 1.0, 0.112], ["Si", 0.3333, 0.3333, 0.112], ["Si", 0.5, 0.6667, 0.112], ["Si", 0.5, 0.1667, 0.112], ["Si", 0.6667, 0.5, 0.112], ["Si", 0.8333, 0.8333, 0.112], ["Si", 0.6667, 1.0, 0.112], ["Si", 0.8333, 0.3333, 0.112], ["Si", 0.0, 0.6667, 0.112], ["Si", 0.0, 0.1667, 0.112], ["C", 0.1667, 0.6667, 0.1261], ["C", 0.3333, 0.0, 0.1261], ["C", 0.1667, 0.1667, 0.1261], ["C", 0.3333, 0.5, 0.1261], ["C", 0.5, 0.8333, 0.1261], ["C", 0.5, 0.3333, 0.1261], ["C", 0.6667, 0.6667, 0.1261], ["C", 0.8333, 0.0, 0.1261], ["C", 0.6667, 0.1667, 0.1261], ["C", 0.8333, 0.5, 0.1261], ["C", 0.0, 0.8333, 0.1261], ["C", 0.0, 0.3333, 0.1261], ["Si", 0.1667, 0.6667, 0.1681], ["Si", 0.3333, 0.0, 0.1681], ["Si", 0.1667, 0.1667, 0.1681], ["Si", 0.3333, 0.5, 0.1681], ["Si", 0.5, 0.8333, 0.1681], ["Si", 0.5, 0.3333, 0.1681], ["Si", 0.6667, 0.6667, 0.1681], ["Si", 0.8333, 0.0, 0.1681], ["Si", 0.6667, 0.1667, 0.1681], ["Si", 0.8333, 0.5, 0.1681], ["Si", 0.0, 0.8333, 0.1681], ["Si", 0.0, 0.3333, 0.1681], ["C", 1.0, 0.5, 0.1819], ["C", 0.1667, 0.8333, 0.1819], ["C", 0.0, 0.0, 0.1819], ["C", 0.1667, 0.3333, 0.1819], ["C", 0.3333, 0.6667, 0.1819], ["C", 0.3333, 0.1667, 0.1819], ["C", 0.5, 0.5, 0.1819], ["C", 0.6667, 0.8333, 0.1819], ["C", 0.5, 1.0, 0.1819], ["C", 0.6667, 0.3333, 0.1819], ["C", 0.8333, 0.6667, 0.1819], ["C", 0.8333, 0.1667, 0.1819], ["Si", 1.0, 0.5, 0.2241], ["Si", 0.1667, 0.8333, 0.2241], ["Si", 0.0, 0.0, 0.2241], ["Si", 0.1667, 0.3333, 0.2241], ["Si", 0.3333, 0.6667, 0.2241], ["Si", 0.3333, 0.1667, 0.2241], ["Si", 0.5, 0.5, 0.2241], ["Si", 0.6667, 0.8333, 0.2241], ["Si", 0.5, 1.0, 0.2241], ["Si", 0.6667, 0.3333, 0.2241], ["Si", 0.8333, 0.6667, 0.2241], ["Si", 0.8333, 0.1667, 0.2241], ["C", 0.1667, 0.6667, 0.2381], ["C", 0.3333, 0.0, 0.2381], ["C", 0.1667, 0.1667, 0.2381], ["C", 0.3333, 0.5, 0.2381], ["C", 0.5, 0.8333, 0.2381], ["C", 0.5, 0.3333, 0.2381], ["C", 0.6667, 0.6667, 0.2381], ["C", 0.8333, 0.0, 0.2381], ["C", 0.6667, 0.1667, 0.2381], ["C", 0.8333, 0.5, 0.2381], ["C", 0.0, 0.8333, 0.2381], ["C", 0.0, 0.3333, 0.2381], ["H", 0.1667, 0.6667, 0.2619], ["H", 0.3333, 0.0, 0.2619], ["H", 0.1667, 0.1667, 0.2619], ["H", 0.3333, 0.5, 0.2619], ["H", 0.5, 0.8333, 0.2619], ["H", 0.5, 0.3333, 0.2619], ["H", 0.6667, 0.6667, 0.2619], ["H", 0.8333, 0.0, 0.2619], ["H", 0.6667, 0.1667, 0.2619], ["H", 0.8333, 0.5, 0.2619], ["H", 0.0, 0.8333, 0.2619], ["H", 0.0, 0.3333, 0.2619], ["O", 0.4761, 0.3712, 0.7484], ["O", 0.3555, 0.5643, 0.7394], ["O", 0.6449, 0.9657, 0.863], ["O", 0.6086, 0.951, 0.7554], ["O", 0.7895, 0.2517, 0.7558], ["O", 0.0679, 0.965, 0.8121], ["O", 0.4565, 0.0633, 0.7558], ["O", 0.8551, 0.1703, 0.9646], ["O", 0.4693, 0.3878, 0.8553], ["Ti", 0.1375, 0.7438, 0.8869], ["Al", 0.4665, 0.8241, 0.8753], ["O", 0.0126, 0.0088, 0.6462], ["Ti", 0.6002, 0.3792, 0.8252], ["O", 0.811, 0.8256, 0.912], ["O", 0.522, 0.1763, 0.7041], ["Al", 0.8566, 0.5154, 0.9455], ["O", 0.3054, 0.1598, 0.9628], ["Al", 0.9531, 0.9581, 0.7824], ["Ti", 0.4486, 0.4936, 0.7203], ["O", 0.5184, 0.8144, 0.9116], ["O", 0.6503, 0.5298, 0.7006], ["O", 0.7237, 0.728, 0.859], ["Al", 0.8136, 0.6393, 0.8825], ["Ti", 0.8714, 0.4646, 0.7699], ["Al", 0.2523, 0.0378, 0.8211], ["O", 0.7118, 0.082, 0.7012], ["O", 0.0046, 0.4874, 0.6456], ["O", 0.1348, 0.9124, 0.9078], ["O", 0.3184, 0.4648, 0.9142], ["Al", 0.0878, 0.6414, 0.7183], ["O", 0.1968, 0.0755, 0.7564], ["Al", 0.754, 0.0936, 0.7762], ["O", 0.7988, 0.5834, 0.7575], ["O", 0.8072, 0.3833, 0.6956], ["Al", 0.7912, 0.6922, 0.7234], ["O", 0.139, 0.1488, 0.9167], ["O", 0.175, 0.3437, 0.963], ["O", 0.1868, 0.5977, 0.6934], ["Al", 0.1983, 0.7358, 0.7848], ["O", 0.8531, 0.2799, 0.8453], ["O", 0.0273, 0.3619, 0.918], ["O", 0.4998, 0.6507, 0.6912], ["Al", 0.4843, 0.7549, 0.7461], ["O", 0.932, 0.8639, 0.7473], ["O", 0.7503, 0.3795, 0.8028], ["Ti", 0.5324, 0.5772, 0.8685], ["O", 0.9094, 0.0899, 0.7803], ["O", 0.629, 0.0611, 0.8067], ["O", 0.4951, 0.4878, 0.9617], ["Al", 0.6884, 0.0174, 0.6633], ["O", 0.5318, 0.5247, 0.6452], ["Al", 0.4027, 0.8084, 0.9396], ["O", 0.1654, 0.3363, 0.647], ["O", 0.3333, 0.6568, 0.9647], ["Ti", 0.9736, 0.1771, 0.9341], ["O", 0.3361, 0.6736, 0.646], ["Ti", 0.3925, 0.1953, 0.7628], ["Ti", 0.1072, 0.9179, 0.7318], ["Al", 0.6968, 0.6473, 0.7803], ["O", 0.9901, 0.4813, 0.7383], ["O", 0.1249, 0.8253, 0.6472], ["O", 0.4711, 0.9621, 0.9623], ["O", 0.9816, 0.7639, 0.8616], ["Ti", 0.348, 0.3322, 0.9344], ["O", 0.3751, 0.7609, 0.7778], ["Al", 0.3739, 0.7093, 0.6837], ["O", 0.5888, 0.5172, 0.8059], ["O", 0.0066, 0.5157, 0.9636], ["O", 0.2237, 0.6902, 0.9189], ["O", 0.816, 0.6548, 0.9632], ["Al", 0.1046, 0.0315, 0.8847], ["O", 0.0039, 0.0081, 0.9633], ["Al", 0.6529, 0.6743, 0.6683], ["O", 0.9448, 0.9915, 0.8637], ["Ti", 0.6271, 0.3455, 0.6854], ["O", 0.8076, 0.8023, 0.6918], ["O", 0.3146, 0.8479, 0.8707], ["O", 0.4281, 0.2615, 0.9102], ["O", 0.0294, 0.579, 0.7974], ["O", 0.4364, 0.8425, 0.7126], ["Al", 0.0988, 0.4377, 0.6694], ["O", 0.5263, 0.9963, 0.6477], ["Al", 0.1492, 0.9964, 0.9438], ["O", 0.0216, 0.2979, 0.6967], ["Al", 0.4668, 0.9531, 0.7856], ["O", 0.4018, 0.2029, 0.804], ["O", 0.2548, 0.0924, 0.859], ["Al", 0.7793, 0.9375, 0.8846], ["O", 0.7623, 0.4928, 0.8534], ["Ti", 0.9833, 0.8399, 0.6692], ["O", 0.1595, 0.7775, 0.7478], ["O", 0.3158, 0.3281, 0.6974], ["Al", 0.9077, 0.8458, 0.8378], ["Al", 0.5434, 0.0328, 0.7223], ["O", 0.2924, 0.907, 0.8052], ["O", 0.8126, 0.7999, 0.8018], ["Al", 0.4294, 0.221, 0.8732], ["Ti", 0.6914, 0.6984, 0.938], ["O", 0.1267, 0.0114, 0.6957], ["O", 0.8337, 0.1583, 0.6451], ["O", 0.6308, 0.6917, 0.7477], ["O", 0.6455, 0.3268, 0.646], ["O", 0.6215, 0.5678, 0.904], ["Ti", 0.184, 0.5024, 0.9335], ["O", 0.4339, 0.6609, 0.8584], ["O", 0.0664, 0.572, 0.8628], ["O", 0.841, 0.085, 0.9084], ["O", 0.8262, 0.6915, 0.6454], ["O", 0.7035, 0.3639, 0.9617], ["Ti", 0.9182, 0.4676, 0.839], ["Ti", 0.8643, 0.2759, 0.715], ["O", 0.8987, 0.5921, 0.9103], ["O", 0.6589, 0.81, 0.9644], ["O", 0.6699, 0.8443, 0.6471], ["O", 0.9881, 0.7258, 0.7054], ["Ti", 0.1973, 0.1943, 0.6723], ["Al", 0.676, 0.1274, 0.8443], ["O", 0.5546, 0.1926, 0.853], ["O", 0.1601, 0.8576, 0.964], ["O", 0.3196, 0.1823, 0.6467]]}, "structure_after_r2scan": {"lattice_angstrom": [[9.228, 5.328, 0.0], [-9.228, 5.328, 0.0], [0.0, 0.0, 44.949]], "sites_fractional": [["Si", 0.0017, 0.4992, 0.6103], ["Si", 0.1625, 0.8316, 0.6102], ["Si", 0.0016, 0.0022, 0.6092], ["Si", 0.1682, 0.3354, 0.609], ["Si", 0.3367, 0.6703, 0.6105], ["Si", 0.3337, 0.1696, 0.6098], ["Si", 0.506, 0.5046, 0.6103], ["Si", 0.6681, 0.8361, 0.6094], ["Si", 0.5053, 0.0009, 0.6115], ["Si", 0.6646, 0.3326, 0.6101], ["Si", 0.8332, 0.6702, 0.6086], ["Si", 0.8361, 0.169, 0.6092], ["C", 0.1678, 0.6681, 0.5965], ["C", 0.3348, 0.0005, 0.5984], ["C", 0.1675, 0.1686, 0.5957], ["C", 0.3359, 0.502, 0.5967], ["C", 0.5018, 0.8351, 0.5958], ["C", 0.4998, 0.3346, 0.596], ["C", 0.6682, 0.6706, 0.595], ["C", 0.835, 0.0012, 0.5957], ["C", 0.6679, 0.1685, 0.5959], ["C", 0.8338, 0.5013, 0.5971], ["C", 0.0004, 0.8355, 0.595], ["C", 0.0019, 0.3343, 0.5953], ["Si", 0.1669, 0.6669, 0.5542], ["Si", 0.3339, 0.9999, 0.5546], ["Si", 0.1667, 0.1671, 0.5535], ["Si", 0.3338, 0.5004, 0.5541], ["Si", 0.5003, 0.8336, 0.5539], ["Si", 0.4997, 0.3334, 0.5539], ["Si", 0.6667, 0.6676, 0.5534], ["Si", 0.8335, 0.9997, 0.5536], ["Si", 0.6666, 0.1668, 0.554], ["Si", 0.8334, 0.5, 0.5542], ["Si", 0.9998, 0.8336, 0.5534], ["Si", 0.0003, 0.3334, 0.5536], ["C", 0.1667, 0.5, 0.5398], ["C", 0.3333, 0.8333, 0.5398], ["C", 0.1667, 1.0, 0.5398], ["C", 0.3333, 0.3333, 0.5398], ["C", 0.5, 0.6667, 0.5398], ["C", 0.5, 0.1667, 0.5398], ["C", 0.6667, 0.5, 0.5398], ["C", 0.8333, 0.8333, 0.5398], ["C", 0.6667, 1.0, 0.5398], ["C", 0.8333, 0.3333, 0.5398], ["C", 0.0, 0.6667, 0.5398], ["C", 0.0, 0.1667, 0.5398], ["Si", 0.1667, 0.5, 0.4976], ["Si", 0.3333, 0.8333, 0.4976], ["Si", 0.1667, 1.0, 0.4976], ["Si", 0.3333, 0.3333, 0.4976], ["Si", 0.5, 0.6667, 0.4976], ["Si", 0.5, 0.1667, 0.4976], ["Si", 0.6667, 0.5, 0.4976], ["Si", 0.8333, 0.8333, 0.4976], ["Si", 0.6667, 1.0, 0.4976], ["Si", 0.8333, 0.3333, 0.4976], ["Si", 0.0, 0.6667, 0.4976], ["Si", 0.0, 0.1667, 0.4976], ["C", 0.1667, 0.6667, 0.4836], ["C", 0.3333, 0.0, 0.4836], ["C", 0.1667, 0.1667, 0.4836], ["C", 0.3333, 0.5, 0.4836], ["C", 0.5, 0.8333, 0.4836], ["C", 0.5, 0.3333, 0.4836], ["C", 0.6667, 0.6667, 0.4836], ["C", 0.8333, 0.0, 0.4836], ["C", 0.6667, 0.1667, 0.4836], ["C", 0.8333, 0.5, 0.4836], ["C", 0.0, 0.8333, 0.4836], ["C", 0.0, 0.3333, 0.4836], ["Si", 0.1667, 0.6667, 0.4416], ["Si", 0.3333, 0.0, 0.4416], ["Si", 0.1667, 0.1667, 0.4416], ["Si", 0.3333, 0.5, 0.4416], ["Si", 0.5, 0.8333, 0.4416], ["Si", 0.5, 0.3333, 0.4416], ["Si", 0.6667, 0.6667, 0.4416], ["Si", 0.8333, 0.0, 0.4416], ["Si", 0.6667, 0.1667, 0.4416], ["Si", 0.8333, 0.5, 0.4416], ["Si", 0.0, 0.8333, 0.4416], ["Si", 0.0, 0.3333, 0.4416], ["C", 1.0, 0.5, 0.4277], ["C", 0.1667, 0.8333, 0.4277], ["C", 0.0, 0.0, 0.4277], ["C", 0.1667, 0.3333, 0.4277], ["C", 0.3333, 0.6667, 0.4277], ["C", 0.3333, 0.1667, 0.4277], ["C", 0.5, 0.5, 0.4277], ["C", 0.6667, 0.8333, 0.4277], ["C", 0.5, 1.0, 0.4277], ["C", 0.6667, 0.3333, 0.4277], ["C", 0.8333, 0.6667, 0.4277], ["C", 0.8333, 0.1667, 0.4277], ["Si", 1.0, 0.5, 0.3856], ["Si", 0.1667, 0.8333, 0.3856], ["Si", 0.0, 0.0, 0.3856], ["Si", 0.1667, 0.3333, 0.3856], ["Si", 0.3333, 0.6667, 0.3856], ["Si", 0.3333, 0.1667, 0.3856], ["Si", 0.5, 0.5, 0.3856], ["Si", 0.6667, 0.8333, 0.3856], ["Si", 0.5, 1.0, 0.3856], ["Si", 0.6667, 0.3333, 0.3856], ["Si", 0.8333, 0.6667, 0.3856], ["Si", 0.8333, 0.1667, 0.3856], ["C", 0.1667, 0.6667, 0.3716], ["C", 0.3333, 0.0, 0.3716], ["C", 0.1667, 0.1667, 0.3716], ["C", 0.3333, 0.5, 0.3716], ["C", 0.5, 0.8333, 0.3716], ["C", 0.5, 0.3333, 0.3716], ["C", 0.6667, 0.6667, 0.3716], ["C", 0.8333, 0.0, 0.3716], ["C", 0.6667, 0.1667, 0.3716], ["C", 0.8333, 0.5, 0.3716], ["C", 0.0, 0.8333, 0.3716], ["C", 0.0, 0.3333, 0.3716], ["H", 0.1667, 0.6667, 0.3478], ["H", 0.3333, 0.0, 0.3478], ["H", 0.1667, 0.1667, 0.3478], ["H", 0.3333, 0.5, 0.3478], ["H", 0.5, 0.8333, 0.3478], ["H", 0.5, 0.3333, 0.3478], ["H", 0.6667, 0.6667, 0.3478], ["H", 0.8333, 0.0, 0.3478], ["H", 0.6667, 0.1667, 0.3478], ["H", 0.8333, 0.5, 0.3478], ["H", 0.0, 0.8333, 0.3478], ["H", 0.0, 0.3333, 0.3478], ["Si", 0.0016, 0.5012, 0.0005], ["Si", 0.1643, 0.8348, 0.9997], ["Si", 0.9969, 0.9988, 0.0], ["Si", 0.1653, 0.3314, 0.0007], ["Si", 0.3323, 0.6622, 0.0014], ["Si", 0.3292, 0.1628, 1.0], ["Si", 0.4978, 0.495, 0.9987], ["Si", 0.6643, 0.8282, 0.0006], ["Si", 0.4934, 0.9911, 0.9978], ["Si", 0.6706, 0.3334, 0.9974], ["Si", 0.8288, 0.6638, 0.0007], ["Si", 0.8329, 0.1646, 0.0001], ["C", 0.1673, 0.6679, 0.0138], ["C", 0.3327, 0.999, 0.0137], ["C", 0.1641, 0.1648, 0.0143], ["C", 0.333, 0.4961, 0.0141], ["C", 0.4992, 0.8301, 0.0139], ["C", 0.5, 0.33, 0.0121], ["C", 0.6627, 0.6615, 0.0141], ["C", 0.8304, 0.9966, 0.0139], ["C", 0.663, 0.1626, 0.0117], ["C", 0.8337, 0.4996, 0.0139], ["C", 0.9955, 0.8311, 0.0138], ["C", 0.9996, 0.3333, 0.0141], ["Si", 0.1667, 0.6672, 0.0559], ["Si", 0.3337, 0.0001, 0.0556], ["Si", 0.1661, 0.1663, 0.0561], ["Si", 0.3336, 0.4991, 0.056], ["Si", 0.5001, 0.8332, 0.0559], ["Si", 0.5002, 0.3326, 0.0551], ["Si", 0.6656, 0.6653, 0.0561], ["Si", 0.8327, 0.9991, 0.0559], ["Si", 0.6653, 0.1657, 0.0549], ["Si", 0.8334, 0.4999, 0.0559], ["Si", 0.999, 0.8328, 0.0559], ["Si", 0.0, 0.3335, 0.056], ["C", 0.1667, 0.5, 0.0699], ["C", 0.3333, 0.8333, 0.0699], ["C", 0.1667, 1.0, 0.0699], ["C", 0.3333, 0.3333, 0.0699], ["C", 0.5, 0.6667, 0.0699], ["C", 0.5, 0.1667, 0.0699], ["C", 0.6667, 0.5, 0.0699], ["C", 0.8333, 0.8333, 0.0699], ["C", 0.6667, 1.0, 0.0699], ["C", 0.8333, 0.3333, 0.0699], ["C", 0.0, 0.6667, 0.0699], ["C", 0.0, 0.1667, 0.0699], ["Si", 0.1667, 0.5, 0.112], ["Si", 0.3333, 0.8333, 0.112], ["Si", 0.1667, 1.0, 0.112], ["Si", 0.3333, 0.3333, 0.112], ["Si", 0.5, 0.6667, 0.112], ["Si", 0.5, 0.1667, 0.112], ["Si", 0.6667, 0.5, 0.112], ["Si", 0.8333, 0.8333, 0.112], ["Si", 0.6667, 1.0, 0.112], ["Si", 0.8333, 0.3333, 0.112], ["Si", 0.0, 0.6667, 0.112], ["Si", 0.0, 0.1667, 0.112], ["C", 0.1667, 0.6667, 0.1261], ["C", 0.3333, 0.0, 0.1261], ["C", 0.1667, 0.1667, 0.1261], ["C", 0.3333, 0.5, 0.1261], ["C", 0.5, 0.8333, 0.1261], ["C", 0.5, 0.3333, 0.1261], ["C", 0.6667, 0.6667, 0.1261], ["C", 0.8333, 0.0, 0.1261], ["C", 0.6667, 0.1667, 0.1261], ["C", 0.8333, 0.5, 0.1261], ["C", 0.0, 0.8333, 0.1261], ["C", 0.0, 0.3333, 0.1261], ["Si", 0.1667, 0.6667, 0.1681], ["Si", 0.3333, 0.0, 0.1681], ["Si", 0.1667, 0.1667, 0.1681], ["Si", 0.3333, 0.5, 0.1681], ["Si", 0.5, 0.8333, 0.1681], ["Si", 0.5, 0.3333, 0.1681], ["Si", 0.6667, 0.6667, 0.1681], ["Si", 0.8333, 0.0, 0.1681], ["Si", 0.6667, 0.1667, 0.1681], ["Si", 0.8333, 0.5, 0.1681], ["Si", 0.0, 0.8333, 0.1681], ["Si", 0.0, 0.3333, 0.1681], ["C", 1.0, 0.5, 0.1819], ["C", 0.1667, 0.8333, 0.1819], ["C", 0.0, 0.0, 0.1819], ["C", 0.1667, 0.3333, 0.1819], ["C", 0.3333, 0.6667, 0.1819], ["C", 0.3333, 0.1667, 0.1819], ["C", 0.5, 0.5, 0.1819], ["C", 0.6667, 0.8333, 0.1819], ["C", 0.5, 1.0, 0.1819], ["C", 0.6667, 0.3333, 0.1819], ["C", 0.8333, 0.6667, 0.1819], ["C", 0.8333, 0.1667, 0.1819], ["Si", 1.0, 0.5, 0.2241], ["Si", 0.1667, 0.8333, 0.2241], ["Si", 0.0, 0.0, 0.2241], ["Si", 0.1667, 0.3333, 0.2241], ["Si", 0.3333, 0.6667, 0.2241], ["Si", 0.3333, 0.1667, 0.2241], ["Si", 0.5, 0.5, 0.2241], ["Si", 0.6667, 0.8333, 0.2241], ["Si", 0.5, 1.0, 0.2241], ["Si", 0.6667, 0.3333, 0.2241], ["Si", 0.8333, 0.6667, 0.2241], ["Si", 0.8333, 0.1667, 0.2241], ["C", 0.1667, 0.6667, 0.2381], ["C", 0.3333, 0.0, 0.2381], ["C", 0.1667, 0.1667, 0.2381], ["C", 0.3333, 0.5, 0.2381], ["C", 0.5, 0.8333, 0.2381], ["C", 0.5, 0.3333, 0.2381], ["C", 0.6667, 0.6667, 0.2381], ["C", 0.8333, 0.0, 0.2381], ["C", 0.6667, 0.1667, 0.2381], ["C", 0.8333, 0.5, 0.2381], ["C", 0.0, 0.8333, 0.2381], ["C", 0.0, 0.3333, 0.2381], ["H", 0.1667, 0.6667, 0.2619], ["H", 0.3333, 0.0, 0.2619], ["H", 0.1667, 0.1667, 0.2619], ["H", 0.3333, 0.5, 0.2619], ["H", 0.5, 0.8333, 0.2619], ["H", 0.5, 0.3333, 0.2619], ["H", 0.6667, 0.6667, 0.2619], ["H", 0.8333, 0.0, 0.2619], ["H", 0.6667, 0.1667, 0.2619], ["H", 0.8333, 0.5, 0.2619], ["H", 0.0, 0.8333, 0.2619], ["H", 0.0, 0.3333, 0.2619], ["O", 0.4695, 0.3628, 0.7501], ["O", 0.359, 0.5581, 0.7395], ["O", 0.6508, 0.9605, 0.8641], ["O", 0.611, 0.9454, 0.7557], ["O", 0.7968, 0.2462, 0.757], ["O", 0.0805, 0.9649, 0.8125], ["O", 0.4593, 0.0566, 0.7563], ["O", 0.8511, 0.1638, 0.9645], ["O", 0.4679, 0.3723, 0.8551], ["Ti", 0.143, 0.7415, 0.8878], ["Al", 0.4723, 0.8148, 0.8762], ["O", 0.016, 0.0068, 0.6466], ["Ti", 0.6041, 0.3716, 0.8272], ["O", 0.8151, 0.8021, 0.9111], ["O", 0.5244, 0.1705, 0.7046], ["Al", 0.8529, 0.5097, 0.946], ["O", 0.3062, 0.1566, 0.9632], ["Al", 0.9667, 0.9526, 0.7819], ["Ti", 0.443, 0.4776, 0.72], ["O", 0.5145, 0.799, 0.9127], ["O", 0.6443, 0.514, 0.7039], ["O", 0.7413, 0.7484, 0.8581], ["Al", 0.8191, 0.6501, 0.8851], ["Ti", 0.8744, 0.46, 0.7707], ["Al", 0.2621, 0.0327, 0.8225], ["O", 0.712, 0.076, 0.7016], ["O", 0.0072, 0.4854, 0.646], ["O", 0.1396, 0.9099, 0.9083], ["O", 0.31, 0.4569, 0.916], ["Al", 0.1023, 0.6368, 0.719], ["O", 0.1965, 0.0637, 0.7567], ["Al", 0.7594, 0.0854, 0.7768], ["O", 0.7948, 0.5753, 0.7591], ["O", 0.8094, 0.3773, 0.6954], ["Al", 0.7743, 0.6835, 0.7266], ["O", 0.1461, 0.1475, 0.9175], ["O", 0.1705, 0.3359, 0.9635], ["O", 0.192, 0.5831, 0.6939], ["Al", 0.2032, 0.7298, 0.7862], ["O", 0.8556, 0.2792, 0.8448], ["O", 0.0219, 0.3474, 0.9184], ["O", 0.5076, 0.6465, 0.6923], ["Al", 0.487, 0.7472, 0.7471], ["O", 0.9363, 0.852, 0.7468], ["O", 0.7458, 0.3751, 0.8023], ["Ti", 0.5517, 0.5777, 0.8607], ["O", 0.9126, 0.077, 0.7797], ["O", 0.6349, 0.0547, 0.8072], ["O", 0.4981, 0.49, 0.9612], ["Al", 0.6894, 0.0175, 0.6632], ["O", 0.5364, 0.5239, 0.6456], ["Al", 0.4002, 0.8007, 0.9402], ["O", 0.1638, 0.3304, 0.6469], ["O", 0.3305, 0.6503, 0.9649], ["Ti", 0.9714, 0.1652, 0.9356], ["O", 0.3431, 0.674, 0.6464], ["Ti", 0.3915, 0.1856, 0.7639], ["Ti", 0.111, 0.9071, 0.731], ["Al", 0.6991, 0.6412, 0.7836], ["O", 0.9891, 0.4772, 0.7382], ["O", 0.1288, 0.8231, 0.6464], ["O", 0.4699, 0.9564, 0.9622], ["O", 0.9873, 0.7578, 0.8619], ["Ti", 0.3458, 0.3272, 0.9348], ["O", 0.3796, 0.7537, 0.7787], ["Al", 0.3781, 0.6997, 0.6841], ["O", 0.5932, 0.5284, 0.8123], ["O", 0.0044, 0.5101, 0.9636], ["O", 0.2204, 0.6846, 0.9196], ["O", 0.8092, 0.6478, 0.9629], ["Al", 0.1158, 0.0338, 0.8856], ["O", 0.0049, 0.0072, 0.9632], ["Al", 0.6584, 0.6763, 0.6677], ["O", 0.9612, 0.9943, 0.864], ["Ti", 0.6293, 0.3398, 0.6858], ["O", 0.8099, 0.7851, 0.6932], ["O", 0.3207, 0.8403, 0.8715], ["O", 0.434, 0.2615, 0.9113], ["O", 0.031, 0.574, 0.7984], ["O", 0.4353, 0.8334, 0.7131], ["Al", 0.0948, 0.427, 0.6694], ["O", 0.5288, 0.997, 0.6475], ["Al", 0.1517, 0.9939, 0.9445], ["O", 0.0186, 0.2882, 0.6969], ["Al", 0.4723, 0.9469, 0.7861], ["O", 0.4054, 0.1953, 0.8046], ["O", 0.2647, 0.0861, 0.8602], ["Al", 0.7881, 0.9225, 0.8832], ["O", 0.7641, 0.4933, 0.8538], ["Ti", 0.992, 0.8339, 0.6693], ["O", 0.1639, 0.7684, 0.7493], ["O", 0.3098, 0.3197, 0.6977], ["Al", 0.9234, 0.848, 0.838], ["Al", 0.5436, 0.0247, 0.7226], ["O", 0.2999, 0.9016, 0.8061], ["O", 0.8297, 0.7955, 0.8021], ["Al", 0.4372, 0.2159, 0.8749], ["Ti", 0.6774, 0.6862, 0.9376], ["O", 0.1252, 0.0084, 0.6959], ["O", 0.8349, 0.1579, 0.6452], ["O", 0.6335, 0.6898, 0.7511], ["O", 0.6466, 0.3243, 0.6463], ["O", 0.6134, 0.5658, 0.8991], ["Ti", 0.1751, 0.4921, 0.9344], ["O", 0.444, 0.6561, 0.8574], ["O", 0.0703, 0.5654, 0.8642], ["O", 0.8437, 0.0594, 0.9097], ["O", 0.8295, 0.692, 0.6454], ["O", 0.7005, 0.3583, 0.9618], ["Ti", 0.9224, 0.4686, 0.8406], ["Ti", 0.8648, 0.2703, 0.7157], ["O", 0.8944, 0.5816, 0.9106], ["O", 0.6625, 0.8061, 0.9639], ["O", 0.6735, 0.8439, 0.6475], ["O", 0.0244, 0.7347, 0.703], ["Ti", 0.1924, 0.1839, 0.6715], ["Al", 0.6818, 0.1213, 0.8451], ["O", 0.563, 0.1902, 0.8538], ["O", 0.1588, 0.8534, 0.9642], ["O", 0.3198, 0.1788, 0.6468]]}, "definitions": "The barrier for holes is the channel's valence edge less the insulator's, and that for electrons is the insulator's conduction edge less the channel's. By our own rule, the glass's valence edge passes over one filled level for every 20 anions, which in oxides usually puts it 0.2 to 0.7 eV under the highest, and with nitrogen can put it further. Its conduction edge passes over up to as many empty levels that are spread over fewer than ten atoms.", "run_times": ["r²SCAN and HSE06 on the channel's crystal (8 atoms): 8 s on 16 vCPUs (Intel Xeon).", "melt, quench and vibrations of the glass with PET-MAD, 6 runs (116 atoms): 2,642 to 3,675 s each on 4 vCPUs (AMD EPYC).", "r²SCAN relaxation of the glass in the DFT code, 6 runs (116 atoms): 158 to 396 s each on 16 vCPUs (AMD EPYC, Intel Xeon).", "levels of the glass in the DFT code, once with HSE06 and twice with dielectric-dependent PBE0, 6 runs (116 atoms): 231 to 496 s each on 16 vCPUs (AMD EPYC, Intel Xeon).", "melt and quench of the insulator on the channel with PET-MAD, 10 runs (288 atoms): 1,000 to 1,535 s each on 16 vCPUs (AMD EPYC, Intel Xeon).", "r²SCAN relaxation of the stack in the DFT code, 10 runs (384 atoms): 175 to 485 s each on 16 vCPUs (AMD EPYC, Intel Xeon)."]}